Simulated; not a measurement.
{"formula": "TlBr", "space_group": "Pm-3m", "property": "the gap's shift by zero-point motion and by warming, and its slope", "method": {"name": "the gap with temperature, starting from the crystal as relaxed in r²SCAN+rVV10", "program": "VASP 6.6.1; our DFT code; the learned potential PET-OMAD", "settings": {"functional": "r2SCAN"}, "run_in": "r²SCAN", "in_general": "Second-order perturbation theory (Allen, Heine and Cardona, non-adiabatic) shifts the ground state's band edges by PBEsol's or r²SCAN's harmonic phonons, corrected for long polar waves. Thermal expansion comes from a learned potential, which relaxes the crystal itself, and its effect from the ground state's method. Anharmonicity, spin–orbit coupling and excitons are omitted. PBE's zero-point shifts mostly lie within 25% of measured ones (Miglio and others, 2020), and slopes are usually too gentle. A run that names no functional takes r²SCAN where the tool allows that for the crystal, and otherwise PBEsol. In our tests on 15 crystals, r²SCAN's zero-point shifts were 40% over measured ones at the median. PBEsol's shifts are ABINIT's or Quantum ESPRESSO 7.5's, with our own pseudopotentials. r²SCAN's are VASP's, from displaced supercells. Our scripts join the sums and work out α, the expansion, supercells' force constants and, outside ABINIT, the longest waves."}, "structure": {"cell": {"a": 3.946}, "sites": [["Tl", "1a", 0, 0, 0], ["Br", "1b", 0.5, 0.5, 0.5]], "relaxed_in": "r²SCAN+rVV10", "starting_structure": "a measured one from the Crystallography Open Database"}, "values": {"zero-point_shift_of_the_gap_with_r²SCAN's_phonons_in_meV": null, "shift_of_the_gap_at_300_K_from_the_static_crystal's_with_r²SCAN's_phonons_in_meV": null, "change_of_the_gap_with_temperature_near_300_K_with_r²SCAN's_phonons_in_meV/K": null, "change_of_the_gap_with_temperature_near_300_K_at_a_fixed_lattice_with_r²SCAN's_phonons_in_meV/K": -0.529, "zero-point_shift_of_the_gap_at_a_fixed_lattice_with_r²SCAN's_phonons_in_meV": -86, "shift_of_the_gap_at_300_K_at_a_fixed_lattice_with_r²SCAN's_phonons_in_meV": -212, "band_gap_at_300_K_with_r²SCAN's_phonons_in_eV": null, "Fröhlich_coupling_α_of_the_more_strongly_coupled_carrier_with_r²SCAN's_phonons": 2.9}, "notes_on_the_results": {"notes": ["The gap with temperature, by the non-adiabatic theory of Allen, Heine and Cardona in VASP, with r²SCAN's electrons and harmonic phonons in the ground state's own cell. Between the ground state's band edges this calculation has a gap of 2.23 eV.", "At a fixed lattice, zero-point motion moves the valence edge (at X) by +49 meV and the conduction edge (at X) by −36, and so the gap by −86. At 300 K these are +149, −63 and −212 meV.", "For comparison, the long-range field of polar phonons alone would bind a hole by 41 meV (α = 2.9, with ⟨√m⟩² = 0.39 electron masses), and an electron by 30 meV (α = 2.1, with ⟨√m⟩² = 0.21 electron masses). That is Fröhlich's αħω, with ε∞ = 5.7, ε₀ = 37.2 and a mean polar phonon of 14 meV. The Born charges and ε∞ are by perturbation theory in our DFT code, with r²SCAN.", "The phonons' mean energy is 7 meV. The atoms' root mean square displacements along one axis at 0 and 300 K are, in pm: Br 5.7 and 16.4; Tl 5.1 and 20.2.", "The thermal expansion is left out, since in the learned potential PET-OMAD, which relaxes the structure in place of DFT, some modes change so steeply with strain that the approximation fails by 300 K, as it does near a soft mode or in a very anharmonic crystal. Taken at face value it gives a mean linear coefficient of 63.6 × 10⁻⁶/K.", "Without the expansion there are no totals. At a fixed lattice, the gap changes by −0.529 meV/K near 300 K.", "The phonons were calculated in one supercell, of 54 atoms and with one wave vector for its electrons, and interpolated to a mesh of 28×28×28, with a correction for longer polar waves. Halving that mesh moves the shifts at 0 and 300 K by 35 and 5 meV, and the slope by 0.17 meV/K, so they are rough. The sum's broadening, of 20 meV, makes the polar phonons' part of the slope a tenth or two too steep. Tl moves so far that anharmonicity, which is left out, probably matters at 300 K. Spin–orbit coupling is left out, which with Tl can change an edge and its shift."]}, "run_times": {"this_calculation": ["Our DFT code, r²SCAN single point (2 atoms, 256 k-points): 1 s on 4 vCPUs (Intel Xeon).", "Our DFT code, r²SCAN DFPT permittivity and Born charges with their ground state (2 atoms, 256 k-points, 256-point k-mesh for the field's response in a reduced basis): 18 s on 4 vCPUs (Intel Xeon).", "The learned potential PET-OMAD, relaxation, and quasi-harmonic phonons in supercells (2-atom unit cell): 30 s on 4 vCPUs (AMD EPYC)."]}}